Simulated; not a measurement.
{"series": "Al(C2H5)3* → Al(C2H5)2* + C2H5* on NiAl(110)", "what_changes": "the layer that covers the face", "about": "These values are gathered from the members' own records, and the series may have further members that aren't given here. A pair of members is compared in the methods that have both. The methods disagree on it if two put it in opposite orders, each by more than any stated margin, and it's otherwise too close to tell if one is within that margin. Signs are counted likewise. A percentage is null where the mean size is within the margin. Agreement between methods doesn't show that they're right.", "quantities": [{"quantity": "the top above the free molecule, in eV", "methods_and_checks": ["Plane-wave PAW DFT. rev-vdW-DF2 made the structures and vibrations, from starts that learned potentials proposed, and r²SCAN+rVV10, optB88-vdW and RPBE are single points on those structures. optB88-vdW is close kin to rev-vdW-DF2, so their agreement shows little. RPBE has no dispersion, so it binds large fragments too weakly, to the slab and to each other. A star marks what is adsorbed. Energies are electronic, with no zero-point energy unless they say so. PET-MAD ran with D3 dispersion. A covered cell keeps its whole layer, and no barrier to getting through that is counted. Against 15 barriers of small molecules on Ru, Rh, Ir and NiAl, derived from measurements (three are those of functionals that match molecular beams, one of them RPBE), the mean absolute error was 0.41 eV (46% of the mean size) in rev-vdW-DF2, 0.50 (55%) in r²SCAN+rVV10, 0.35 (39%) in optB88-vdW and 0.16 (18%) in RPBE. On average rev-vdW-DF2 put the 7 from the gas 0.56 eV (77%) too low, the 5 splittings on the surface 0.29 eV (31%) too low and the 3 recombinations 0.28 eV (22%) too high. In rev-vdW-DF2, 29 differences between them of over 0.2 eV (0.87 on average) were 58% off, and 86% had the right sign. So rev-vdW-DF2 missed our pass mark (0.2 eV and 25%, with differences under 50% off and 85% right in sign). RPBE met it. Trends between faces are barely tested. No measured case had a halogen, a precursor or a large ligand, or was on Mo or a silicide. That check is of clean faces. Among spectators only two values were checked, water's binding among O on Ru and CO's barrier to burning among O on Rh (with 0.44 of a layer, against the measured 0.5), and the mean absolute error was 0.18 eV (20% of the mean size) in rev-vdW-DF2, 0.33 (37%) in r²SCAN+rVV10, 0.18 (21%) in optB88-vdW and 0.27 (30%) in RPBE. These are too few for a pass."], "members": [{"member": "none", "r²SCAN+rVV10": -1.18, "RPBE": 0.42}, {"member": "iPr-amd*, 1 in the cell, or 0.6 a nm² (iPr-amd is N,N'-diisopropylacetamidinate, C8H17N2)", "rev-vdW-DF2": -1.02, "r²SCAN+rVV10": -1.19, "optB88-vdW": -1.07, "RPBE": 0.57}, {"member": "acac*, 2 in the cell, or 1.2 a nm² (acac is acetylacetonate, C5H7O2)", "r²SCAN+rVV10": -1.13, "optB88-vdW": -1.02, "RPBE": 0.8}, {"member": "iPr-amd*, 2 in the cell, or 1.2 a nm² (iPr-amd is N,N'-diisopropylacetamidinate, C8H17N2)", "note": "The Al–C distance is already 2.83 Å in the minimum before this saddle, which is past what counts as a bond. Its own record lists doubts.", "r²SCAN+rVV10": -0.69, "optB88-vdW": -0.38, "RPBE": 2.48}, {"member": "iPr-dad*, 2 in the cell, or 1.2 a nm² (iPr-dad is 1,4-diisopropyl-1,4-diazabutadiene, C8H16N2)", "note": "On the lowest proposed path DFT found no saddle, and its products relaxed straight back to the reactants. The path may rise further, so the barrier is a lower bound for it.", "rev-vdW-DF2": -1.06, "r²SCAN+rVV10": -1.28, "optB88-vdW": -1.23}, {"member": "(Cp)*, 3 in the cell, or 1.8 a nm² (Cp is cyclopentadienyl, C5H5)", "note": "On the lowest proposed path DFT couldn't converge this step's saddle, so the barrier is only an estimate, which may be too high or too low.", "rev-vdW-DF2": -0.95, "optB88-vdW": -1.17, "RPBE": 0.57}, {"member": "CH2CHCH2*, 2 in the cell, or 2.1 a nm²", "note": "On the lowest proposed path DFT couldn't converge this step's saddle, so the barrier is only an estimate, which may be too high or too low.", "rev-vdW-DF2": -0.84, "r²SCAN+rVV10": -0.97, "optB88-vdW": -0.99, "RPBE": 0.92}, {"member": "PF3*, 2 in the cell, or 2.1 a nm²", "rev-vdW-DF2": -1.05, "r²SCAN+rVV10": -1.25, "optB88-vdW": -1.19, "RPBE": 0.8}, {"member": "acac*, 4 in the cell, or 2.4 a nm² (acac is acetylacetonate, C5H7O2)", "rev-vdW-DF2": 0.23, "r²SCAN+rVV10": 0.05, "optB88-vdW": 0.03, "RPBE": 2.73}, {"member": "dmap*, 4 in the cell, or 2.4 a nm² (dmap is 1-dimethylamino-2-propoxide, C5H12NO)", "note": "Its own record lists doubts. ", "rev-vdW-DF2": 0.13, "r²SCAN+rVV10": 0.0, "optB88-vdW": -0.08, "RPBE": 1.81}, {"member": "(Cp)*, 5 in the cell, or 3.0 a nm² (Cp is cyclopentadienyl, C5H5)", "rev-vdW-DF2": 0.51, "r²SCAN+rVV10": 0.39, "optB88-vdW": 0.28, "RPBE": 2.45}, {"member": "(EtCp)*, 5 in the cell, or 3.0 a nm² (EtCp is ethylcyclopentadienyl, C7H9)", "note": "Its own record lists doubts.", "rev-vdW-DF2": 0.44, "r²SCAN+rVV10": 0.59, "optB88-vdW": 0.05, "RPBE": 1.49}, {"member": "Me-amd*, 5 in the cell, or 3.0 a nm² (Me-amd is N,N'-dimethylacetamidinate, C4H9N2)", "note": "Its own record lists doubts.", "rev-vdW-DF2": 1.18, "r²SCAN+rVV10": 0.73, "optB88-vdW": 1.12, "RPBE": 5.02}, {"member": "C2H5*, 3 in the cell, or 3.2 a nm²", "note": "Its own record lists doubts.", "rev-vdW-DF2": -0.85, "optB88-vdW": -0.88, "RPBE": 1.42}, {"member": "CO*, 4 in the cell, or 4.3 a nm²", "note": "Its own record lists doubts.", "rev-vdW-DF2": -1.02, "r²SCAN+rVV10": -1.26, "optB88-vdW": -1.11, "RPBE": 0.91}, {"member": "C2H5*, 5 in the cell, or 5.3 a nm²", "note": "Its own record lists doubts. ", "r²SCAN+rVV10": 0.88, "optB88-vdW": 1.11, "RPBE": 4.04}, {"member": "CO*, 6 in the cell, or 6.4 a nm²", "note": "Its own record lists doubts.", "rev-vdW-DF2": -0.5, "r²SCAN+rVV10": -0.75, "optB88-vdW": -0.59, "RPBE": 1.89}, {"member": "Cl*, 6 in the cell, or 6.4 a nm²", "note": "Its own record lists doubts. ", "rev-vdW-DF2": -0.65, "r²SCAN+rVV10": -0.8, "optB88-vdW": -0.74, "RPBE": 1.46}, {"member": "Al*, 12 in the cell, or 12.8 a nm²", "note": "On the lowest proposed path DFT found no saddle, and its start relaxed straight to the products. Its own record lists doubts.", "rev-vdW-DF2": -1.32, "r²SCAN+rVV10": -1.38, "optB88-vdW": -1.42, "RPBE": -0.22}, {"member": "Ni*, 21 in the cell, or 22.4 a nm²", "note": "In DFT a rough band between a minimum of the reactants and one of the products showed no saddle above both, so the top is the highest minimum on it. Its own record lists doubts. ", "rev-vdW-DF2": -2.73, "r²SCAN+rVV10": -3.03, "optB88-vdW": -2.89, "RPBE": -1.55}]}]}